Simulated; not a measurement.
{"material": "amorphous Sb₂₀Ge₅Se₅₈S₁₇", "family": "selector and phase-change alloys", "design": {"base": "Se", "second": "Sb", "second_percent": 20, "third": "Ge", "third_percent": 5, "fourth": "S", "fourth_percent": 17}, "nominal_atomic_percent": {"Ge": 5.0, "S": 17.0, "Sb": 20.0, "Se": 58.0}, "method": "One cell of this glass. A learned potential (a NEP) made a melt of about 100 atoms at 1400 K. The DFT code then cooled it on r²SCAN+rVV10's own forces, from 1200 to 300 K at 14 K/ps under 0.3 GPa, at Γ, with large-core PAW datasets, a cutoff of 300 eV, a smearing of 0.15 eV, steps of 7 fs and a loose convergence of the electrons. It then relaxed the atoms and the volume at 0 K, with its usual datasets. One cell's values scatter about the glass's. The load was chosen to bring six trial glasses near their measured densities when a learned potential cooled them. So fast a quench leaves more disorder than a real glass has, and the composition may really crystallise or unmix. The DFT code calculated the cells in r²SCAN+rVV10 at Γ, without spin. A cell counts as relaxed if no force is over 0.15 eV/Å. A learned potential proposes how the ions follow a strain or a field, and directions in which it slides are pinned. That can leave one cell's modulus a fifth too high. The moduli are Voigt's averages, an upper bound. Neighbours are counted within 0.4 Å of the sum of their covalent radii but not across four-membered rings, and their means are over the atoms. The mean bond length averages each kind of bond's median. The formation energy is from the elements' crystals, in the same build and at the same cutoff but on their own k-meshes, with no correction. The electrons' responses are plain r²SCAN's. ε∞ and the Born charges are by perturbation theory, on a shifted 2×2×2 mesh. The spectrum is the DFT code's, of independent electrons on a 2×2×2 mesh, with the empty bands raised by HSE06's shift. Tauc's line is fitted where α is 100,000 to 400,000 per cm. The index is at 1550 nm, from that spectrum alone. The index leaves out the defects' absorption, below the Tauc gap or under 0.25 eV in r²SCAN. From that cut up to the foot of the range of Tauc's fit, or to 0.2 eV above the cut if that is higher, ε₂ is capped by a curve of Tauc's form, (1 − cut/E)², which is scaled to meet the spectrum there, so that ε₂ falls to zero with no step. That shape is a choice. The cut, and the share of ε₂ that the cap keeps, are the whole glass's. A nearly gapless cell's index can be a fifth from the others'. In plain r²SCAN this cell's gap is 0.87 eV at Γ, but 0.78 eV on the spectrum's mesh, so a gap at Γ overstates its band gap.", "check_against_measurements": "None of these values has been checked against measurements.", "atoms_in_the_cell": {"Ge": 5, "S": 17, "Sb": 20, "Se": 58}, "density_g_per_cm3": 4.338, "youngs_modulus_gpa": null, "mean_coordination": 2.32, "mean_bond_length_angstrom": 2.451, "formation_energy_ev_per_atom": -0.087, "static_dielectric_constant": 13.846, "refractive_index": 2.742, "tauc_gap_ev": 1.449, "bulk_modulus_gpa": null, "shear_modulus_gpa": null, "electronic_dielectric_constant": 7.734, "hse06_gap_between_levels_at_gamma_ev": 1.255, "failures": [], "structure_relaxed_by_dft": {"cubic_cell_side_angstrom": 14.476, "positions_angstrom": {"Ge": [[11.418, 4.941, 14.21], [12.695, 0.364, 11.267], [11.448, 11.756, 5.654], [13.185, 5.814, 11.886], [6.425, 0.686, 7.576]], "S": [[4.223, 2.773, 4.235], [5.005, 6.2, 8.331], [2.833, 14.357, 8.21], [10.332, 6.735, 0.571], [12.33, 6.575, 6.217], [1.781, 12.419, 5.463], [12.221, 12.768, 11.973], [12.955, 8.663, 1.023], [11.657, 7.409, 1.991], [7.132, 4.44, 5.025], [10.736, 3.041, 0.767], [3.259, 11.257, 14.39], [5.642, 9.068, 7.466], [6.632, 10.76, 6.648], [2.872, 2.133, 11.118], [9.316, 12.75, 1.414], [8.863, 9.209, 12.352]], "Sb": [[5.134, 2.27, 12.15], [6.654, 10.257, 12.638], [11.658, 4.313, 6.694], [6.53, 10.706, 4.12], [2.152, 9.937, 6.015], [9.744, 12.575, 11.852], [3.395, 8.149, 11.1], [1.091, 10.207, 13.921], [2.466, 3.582, 14.197], [2.323, 14.241, 10.72], [10.286, 10.657, 2.464], [0.328, 6.604, 5.886], [0.815, 2.413, 2.915], [9.13, 5.908, 4.756], [4.588, 12.468, 7.551], [4.405, 9.505, 1.199], [12.009, 10.988, 8.891], [4.569, 4.944, 3.117], [7.374, 5.369, 8.136], [8.722, 8.654, 9.952]], "Se": [[6.507, 3.021, 10.03], [9.188, 0.603, 11.341], [9.282, 12.646, 5.101], [11.425, 8.07, 9.708], [5.065, 2.498, 8.267], [13.554, 4.339, 3.273], [10.763, 14.246, 2.001], [0.682, 4.525, 8.652], [9.13, 3.751, 2.047], [3.483, 6.473, 4.982], [5.293, 8.101, 12.942], [9.556, 11.823, 9.393], [0.022, 0.492, 9.746], [11.007, 4.813, 11.887], [13.775, 0.464, 3.761], [6.819, 10.433, 0.748], [0.873, 13.323, 7.247], [8.592, 1.629, 7.142], [10.062, 0.202, 4.283], [0.326, 8.782, 4.507], [3.636, 1.271, 0.601], [13.097, 8.136, 11.398], [1.041, 7.796, 8.18], [11.8, 3.182, 4.309], [14.233, 13.16, 0.534], [1.685, 7.812, 13.074], [0.351, 4.327, 10.96], [8.096, 7.398, 2.86], [7.413, 0.745, 0.05], [0.898, 11.156, 11.515], [7.407, 4.504, 0.409], [2.307, 5.134, 1.84], [8.082, 2.384, 4.967], [11.663, 10.311, 0.271], [12.428, 13.185, 7.203], [10.959, 1.22, 9.918], [7.96, 3.087, 13.212], [13.732, 5.409, 14.209], [0.603, 10.117, 8.059], [12.449, 11.505, 3.541], [0.628, 0.416, 13.644], [5.757, 9.688, 9.57], [6.277, 13.492, 9.256], [5.695, 1.614, 1.598], [5.443, 14.124, 5.698], [6.139, 8.14, 3.902], [11.143, 9.739, 6.797], [7.797, 6.286, 10.503], [2.205, 2.73, 5.117], [6.397, 13.858, 13.074], [4.091, 11.074, 3.433], [13.225, 1.73, 13.156], [3.126, 10.719, 10.751], [4.453, 4.67, 13.047], [8.471, 7.35, 6.785], [3.733, 5.138, 6.902], [0.795, 13.495, 2.599], [13.813, 3.033, 7.425]]}}, "notes_on_the_results": {"why_null": "Values of youngs_modulus_gpa, bulk_modulus_gpa and shear_modulus_gpa that aren't known to be sound are left out."}, "run_times": ["melt and quench on a learned NEP in LAMMPS, and an anneal on PET-MAD-S 1.6, of which only 4 hot melts are used here, 6 runs (100 atoms): 952 to 996 s each on 4 vCPUs (Intel Xeon).", "r²SCAN+rVV10 dynamics in the DFT code, for one of a quench's four stages, 16 runs (100 atoms): 246 to 432 s each on one H100.", "r²SCAN+rVV10 relaxation, 4 runs (100 atoms): 270 to 1,082 s each on 8 vCPUs (Intel Xeon).", "r²SCAN optical spectrum and HSE06 levels in the DFT code, 4 runs (100 atoms): 169 to 264 s each on 16 vCPUs (AMD EPYC, Intel Xeon).", "r²SCAN+rVV10 elastic constants in the DFT code, with the ions' moves proposed by the learned potential PET-MAD-S 1.6, 4 runs (100 atoms): 230 to 481 s each on 16 vCPUs (AMD EPYC, Intel Xeon).", "r²SCAN response to a field in the DFT code, 4 runs (100 atoms): 21 to 36 s each on one H100.", "r²SCAN+rVV10 force constants in the DFT code, along moves proposed by the learned potential PET-MAD-S 1.6, 4 runs (100 atoms): 128 to 441 s each on 16 vCPUs (AMD EPYC, Intel Xeon)."]}